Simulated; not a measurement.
{"step": "H in the O vacancy + H on a nearby anion → the vacancy + H₂, in a cell of charge +2", "site": "a vacancy of O", "place": "5.5 Å into the amorphous HfO₂ from interface 2, amorphous InGa₃Zn₂O₈ over amorphous HfO₂", "stack": "amorphous HfO₂ on amorphous InGa₃Zn₂O₈", "series": ["the reactions of one O vacancy (at O194, a vacancy of O) in a stack of amorphous HfO₂ on amorphous InGa₃Zn₂O₈, by the reagent", "the step H in the O vacancy + H on a nearby anion → the vacancy + H₂, in a cell of charge +2, at the O vacancy of amorphous HfO₂ in a stack of amorphous HfO₂ on amorphous InGa₃Zn₂O₈, by its depth at interface 2, amorphous InGa₃Zn₂O₈ over amorphous HfO₂", "H in the O vacancy + H on a nearby anion → the vacancy + H₂, in a cell of charge +2, at the vacancy that O194 leaves in a stack of amorphous HfO₂ on amorphous InGa₃Zn₂O₈, and in stacks made from the same glass, by the channel's share of In among In and Ga"], "model": "The clean cell has 260 atoms and is 11.0 × 11.0 Å in the plane. It repeats 14 Å of amorphous InGa₃Zn₂O₈ and 12 Å of amorphous HfO₂, with no vacuum. The periodic stack has 14 Å of amorphous InGa₃Zn₂O₈ and 12 Å of amorphous HfO₂, with two abrupt interfaces and no hydrogen. Both glasses were melted and quenched together, with walls to keep their cations from mixing, on the learned potential NEP89, and then annealed on the learned potential PET-MAD, while a restraint kept the layers from polarising along the normal. This one was chosen from 8 that r²SCAN relaxed, by their energies, gaps, built-in fields and odd coordinations. It was quenched as InGaZnO₄, and Ga then replaced half of the In, evenly in depth and on the sites with fewer neighbours. r²SCAN aged it by keeping whichever of 601 local disturbances lowered it, and relaxed its atoms and its period at a fixed area. The glass rearranged on that replacement, with atoms moving by up to 2.3 Å, so a site may have other neighbours than in the InGaZnO₄ stack. It is one model of many possible local structures.", "method": "Plane-wave PAW DFT in our DFT code, with waves that fade out about a cutoff of 510 eV and end at 561, the one k-point (¼, ¼, ¼) and 0.01 eV of Gaussian smearing. A model of springs sketched routes for this step, with its possible partners and the sides from which they meet. A learned potential followed those, and proposed 2 routes. The meta-GGA r²SCAN took a single point at each one's top, and relaxed the ends of each, with all atoms free in a fixed lattice. It ran a climbing-image nudged elastic band of five inner images on 2 of them, and the one with about the lowest top is given, with a preference for the named bonds and for low ends. The screened hybrid HSE06 then relaxed that route's ends and band again. The values in the double range-separated hybrid HISS are single points on HSE06's structures. A charge's periodic images are removed by this study's own solution of Komsa and Pasquarello's model for layered dielectrics. A band edge is the bulk's in the same functional, lined up by the potential in its layer. Every functional's start, top and end were solved with a search for lower electronic states. This is one step at one site of one model, and another mechanism can be lower. The energies have no vibrations, tunnelling or temperature.", "known_errors": "Against 10 measured activation energies of H₂'s reaction with dangling bonds and of the H's loss, with zero-point terms, HSE06 was 0.35 eV off on average (16% of their size). That missed our marks, but beat predicting no change between like cases. The others' mean misses were: HISS 0.36 eV (17%), r²SCAN 0.39 eV (18%). At the Si and Ge of a channel, its barriers counted from H₂ in the gas were on average 0.33 eV too low (21%), and its energies to free an H atom 0.48 eV too high (18%). Some of the measured barriers count from H₂ dissolved in the oxide, which could move that first error by 0.1 eV (6%) either way. Those are all in Si, SiGe, SiC or SiO₂, and no other material's, passivant's or step's energy was checked. In 162 cases drawn at random, a wider search from another seed found a top over 0.1 eV lower in r²SCAN for 11, by up to 1.05 eV (65% of its barrier). In 124 cases, VASP's r²SCAN barrier on the same structures differed by 0.01 eV on average (0.9%).", "notes": ["The two paths differ in whether Hf158–H262 changes, so some of the functionals' spread may come from that."], "conventions": "The reaction energy is the end's less the start's. Each is this route's own local minimum, with the reactants or the products side by side, and their lowest form can lie well under it. Atoms keep their numbers in the clean stack, but for added ones and the site's own H, which follow those, and z runs across the layers. Each near atom is given in one periodic image, so a bond may cross the cell's edge. An IAO charge is an atom's charge in our DFT code's intrinsic atomic orbitals. This thin cell's gap is wider than the bulk's, so it can hold a carrier on atoms that it would leave in a thick layer.", "bonds_in_HSE06": {"broken": ["Hf158–O241", "Hf163–O232", "Hf163–H261", "Hf166–O221", "O219–H262"], "formed": ["Hf158–H262", "H261–H262"]}, "barrier_eV": {"HSE06": 1.79, "HISS": 1.92, "r²SCAN": 1.66}, "reverse_barrier_eV": {"HSE06": 0.06, "HISS": 0.09, "r²SCAN": 0.06}, "reaction_energy_eV": {"HSE06": 1.73, "HISS": 1.83, "r²SCAN": 1.6}, "agreement_of_the_functionals": {"spread_of_the_barrier": "0.26 eV, or 15% of HSE06's barrier", "all_give_the_reaction_energy_one_sign": true}, "paths": {"HSE06": {"distance_along_it_angstrom": [0.0, 0.48, 1.11, 1.63, 2.19, 2.76, 3.44], "uncorrected_energy_eV": [0.0, 0.06, 0.34, 0.68, 1.21, 1.77, 1.72], "lengths_angstrom": {"Hf158–O241": [2.78, 2.87, 2.96, 2.98, 2.99, 3.04, 3.17], "Hf158–H261": [1.97, 1.93, 1.88, 1.88, 1.95, 2.08, 2.16], "Hf158–H262": [2.92, 2.9, 2.73, 2.49, 2.21, 2.11, 2.16], "Hf163–O232": [2.77, 2.9, 3.01, 3.05, 3.06, 3.07, 3.08], "Hf163–H261": [2.27, 2.52, 3.03, 3.36, 3.69, 3.95, 4.29], "Hf166–O221": [2.33, 2.36, 2.37, 2.42, 2.58, 2.68, 2.83], "Hf166–H261": [3.15, 3.2, 3.4, 3.56, 3.62, 3.68, 4.01], "Hf177–H261": [1.98, 1.96, 1.94, 1.96, 2.06, 2.21, 2.29], "O219–H262": [0.98, 0.97, 0.97, 0.97, 1.04, 1.58, 2.0], "H261–H262": [2.67, 2.47, 1.95, 1.55, 1.19, 0.81, 0.77]}}, "r²SCAN": {"distance_along_it_angstrom": [0.0, 0.53, 1.07, 1.65, 2.21, 2.77, 3.42], "uncorrected_energy_eV": [0.0, 0.08, 0.32, 0.69, 1.22, 1.65, 1.59], "lengths_angstrom": {"Hf158–O241": [2.75, 2.84, 2.92, 2.95, 2.97, 3.02, 3.15], "Hf158–H261": [1.96, 1.92, 1.88, 1.88, 1.95, 2.08, 2.15], "Hf163–O232": [2.75, 2.89, 2.98, 3.02, 3.04, 3.05, 3.06], "Hf163–H261": [2.25, 2.52, 2.95, 3.33, 3.68, 3.94, 4.28], "Hf166–O221": [2.36, 2.39, 2.39, 2.44, 2.59, 2.69, 2.83], "Hf166–H261": [3.14, 3.2, 3.36, 3.53, 3.6, 3.67, 3.99], "Hf177–H261": [1.98, 1.96, 1.94, 1.96, 2.07, 2.2, 2.28], "O219–H262": [0.98, 0.98, 0.97, 0.98, 1.07, 1.59, 2.0], "H261–H262": [2.69, 2.45, 1.98, 1.5, 1.16, 0.81, 0.77]}}}, "hydrogen's_vibrations_in_r²SCAN": {"moving_atoms_with_all_others_held": ["H261", "H262"], "harmonic_modes_per_cm": {"start": [871, 891, 950, 1203, 1636, 3310], "top": ["263i", 604, 966, 1112, 1393, 3326], "end": [524, 685, 784, 1010, 1131, 3884]}, "zero_point_energy_to_add_eV": {"barrier": {"H": -0.09, "D": -0.064}, "reverse_barrier": {"H": -0.038, "D": -0.027}, "reaction_energy": {"H": -0.052, "D": -0.037}}}, "rates": {"about": "Estimates as (kT/h) exp(−barrier/kT), with any zero-point term above, and with no entropy or tunnelling. They are for atoms that already lie as at that end, so the supply of a reactant isn't in them. A barrier under 0.15 eV has none, nor has a path with no top between its ends, or an end that is held or that lies over a dip. The isotope ratio is from the harmonic partition functions of the modes above. An error of 0.1 eV is a factor of 18 at 125 °C, and of 6 at 400 °C.", "forward at 125 °C": {"log10_per_second": {"HSE06": -8.6, "HISS": -10.2, "r²SCAN": -7.0}, "spread_in_decades": 3.2, "rate_over_that_with_D_for_every_moving_H": 2.2}, "forward at 400 °C": {"log10_per_second": {"HSE06": 0.4, "HISS": -0.6, "r²SCAN": 1.4}, "spread_in_decades": 2.0, "rate_over_that_with_D_for_every_moving_H": 1.7}}, "electrons_in_HSE06": {"gap of amorphous InGa₃Zn₂O₈, eV": 2.86, "start": {"iao_charges": {"H261": -0.27, "H262": 0.38, "Hf158": 1.49, "Hf177": 1.44, "Hf163": 1.49, "Hf166": 1.56, "O219": -0.78}, "localised orbitals over the valence edge of amorphous InGa₃Zn₂O₈": [{"eV": 5.11, "spin": "both", "filling": 0.0, "largest_shares": {"Hf158": 0.21, "H261": 0.12, "Hf177": 0.07, "Hf163": 0.07}}]}, "top": {"iao_charges": {"H261": -0.06, "H262": 0.18, "Hf158": 1.47, "Hf177": 1.46, "Hf163": 1.5, "Hf166": 1.54, "O219": -0.8}, "localised orbitals over the valence edge of amorphous InGa₃Zn₂O₈": [{"eV": 4.61, "spin": "both", "filling": 0.0, "largest_shares": {"Hf177": 0.16, "Hf158": 0.11, "H261": 0.09, "H262": 0.08}}]}, "end": {"iao_charges": {"H261": 0.06, "H262": 0.08, "Hf158": 1.47, "Hf177": 1.46, "Hf163": 1.5, "Hf166": 1.55, "O219": -0.8}, "localised orbitals over the valence edge of amorphous InGa₃Zn₂O₈": [{"eV": 4.43, "spin": "both", "filling": 0.0, "largest_shares": {"Hf177": 0.16, "H262": 0.14, "Hf158": 0.11, "O252": 0.08}}]}}, "ends_in_HSE06": {"start": [{"atom": "H261", "bonds_angstrom": {"Hf158": 1.968, "Hf177": 1.983, "Hf163": 2.27}, "bond_angles_degrees": [101.6, 108.7, 112.7]}, {"atom": "H262", "bonds_angstrom": {"O219": 0.977}}, {"atom": "Hf158", "bonds_angstrom": {"O226": 1.945, "H261": 1.968, "O223": 1.989, "O258": 1.998, "O100": 2.185, "O219": 2.683, "O241": 2.785}}, {"atom": "Hf177", "bonds_angstrom": {"O255": 1.973, "H261": 1.983, "O252": 2.023, "O87": 2.039, "O241": 2.045, "O232": 2.295}}, {"atom": "Hf163", "bonds_angstrom": {"O202": 2.026, "O97": 2.045, "O88": 2.076, "O252": 2.078, "O127": 2.212, "O223": 2.232, "H261": 2.27, "O232": 2.766}}, {"atom": "Hf166", "bonds_angstrom": {"O92": 1.98, "O126": 1.983, "O202": 2.004, "O247": 2.185, "O219": 2.212, "O221": 2.335}}, {"atom": "O219", "bonds_angstrom": {"H262": 0.977, "Hf145": 2.199, "Hf166": 2.212, "Hf158": 2.683}, "bond_angles_degrees": [91.9, 93.9, 107.1, 116.4, 120.6, 125.4]}], "end": [{"atom": "H261", "bonds_angstrom": {"H262": 0.774, "Hf177": 2.287}, "bond_angles_degrees": [87.0]}, {"atom": "H262", "bonds_angstrom": {"H261": 0.774, "Hf158": 2.158}, "bond_angles_degrees": [79.7]}, {"atom": "Hf158", "bonds_angstrom": {"O258": 1.912, "O223": 1.991, "O226": 1.992, "H262": 2.158, "O100": 2.217, "O219": 2.29}}, {"atom": "Hf177", "bonds_angstrom": {"O255": 1.919, "O252": 2.004, "O241": 2.043, "O87": 2.074, "O232": 2.216, "H261": 2.287}}, {"atom": "Hf163", "bonds_angstrom": {"O97": 2.003, "O88": 2.017, "O202": 2.017, "O252": 2.066, "O127": 2.157, "O223": 2.233}}, {"atom": "Hf166", "bonds_angstrom": {"O126": 1.986, "O92": 1.996, "O202": 2.036, "O219": 2.08, "O247": 2.146, "O184": 2.824}}, {"atom": "O219", "bonds_angstrom": {"Hf145": 2.066, "Hf166": 2.08, "Hf158": 2.29}, "bond_angles_degrees": [96.8, 106.4, 142.2]}]}, "near_atoms_in_HSE06_angstrom": {"start": {"H262": [-0.72, 0.27, 1.21], "H261": [0.33, 0.49, -1.23], "O219": [-0.62, 1.18, 0.87], "Hf158": [1.87, 0.76, -0.03], "O87": [-1.19, -1.6, -1.33], "O100": [1.65, -0.55, 1.7], "Hf177": [0.51, -1.13, -2.36], "O106": [-1.03, -1.65, 1.95], "Hf166": [-2.3, 1.97, -0.33], "O241": [2.1, -1.75, -1.23], "O223": [1.91, 2.35, -1.22], "O200": [0.57, -3.1, 0.5], "O92": [-2.77, 0.57, -1.65], "O258": [1.88, 1.95, 1.57], "O252": [-0.19, 0.3, -3.61], "O202": [-0.82, 2.9, -1.31], "Hf151": [0.99, -2.37, 2.29], "Hf145": [0.06, 2.8, 2.19], "O247": [-3.41, 0.73, 1.09], "O232": [2.31, 0.2, -2.87], "O226": [3.68, 0.12, -0.35], "Hf163": [0.33, 2.14, -2.79], "O204": [-1.74, 2.38, 3.09], "Hf162": [-2.94, 0.72, 3.08], "O184": [-0.72, 4.09, 0.89], "O120": [0.34, -4.09, -1.93], "O255": [0.22, -2.15, -4.02], "O126": [-3.23, 3.5, 0.51], "O88": [-1.3, 2.8, -3.89], "O127": [0.99, 4.25, -2.66], "O221": [-3.5, 3.09, -1.99], "O97": [1.23, 2.51, -4.59], "Hf170": [0.2, -0.67, -5.46]}, "top, those over 0.1 Å from the start": {"H262": [0.0, 0.0, 0.0], "H261": [0.48, -0.61, -0.23], "O219": [-0.42, 1.35, 0.71], "Hf158": [1.93, 0.85, 0.11], "O106": [-1.03, -1.76, 2.0], "Hf166": [-2.19, 1.93, -0.21], "O241": [2.17, -1.85, -1.28], "O223": [1.75, 2.26, -1.29], "O258": [2.07, 1.99, 1.65], "O252": [-0.18, 0.33, -3.42], "O202": [-0.95, 3.01, -1.4], "O232": [2.32, 0.08, -2.87], "Hf163": [0.21, 2.29, -2.89], "O88": [-1.39, 2.85, -4.0], "O221": [-3.66, 3.22, -2.04]}, "end, those over 0.1 Å from the start": {"H262": [0.17, -0.37, -0.18], "H261": [0.73, -0.9, -0.11], "O219": [-0.31, 1.37, 0.69], "Hf158": [1.87, 0.91, 0.14], "O100": [1.68, -0.53, 1.81], "O106": [-1.03, -1.76, 2.02], "Hf166": [-2.13, 1.9, -0.15], "O241": [2.18, -1.88, -1.32], "O223": [1.75, 2.28, -1.31], "O92": [-2.75, 0.69, -1.61], "O258": [2.1, 2.03, 1.68], "O252": [-0.19, 0.34, -3.43], "O202": [-0.97, 3.0, -1.41], "O232": [2.32, 0.07, -2.88], "Hf163": [0.19, 2.3, -2.91], "O204": [-1.72, 2.35, 2.98], "O88": [-1.4, 2.86, -4.01], "O221": [-3.72, 3.26, -2.07]}}, "other_routes_in_r²SCAN": ["Its top lies 0.02 eV over the given one's."], "run_times": ["r²SCAN relaxation in our DFT code (260 atoms): 227 s on 16 vCPUs (AMD EPYC).", "r²SCAN single point with a search for lower states in our DFT code, 4 runs (260 to 261 atoms): 201 to 242 s each on 32 vCPUs (AMD EPYC, Intel Xeon).", "sketches of the reaction's routes from a model of springs: 4 s on 2 vCPUs (Intel Xeon).", "searches for saddles and their ends with a learned potential, and not DFT (261 atoms): 33 s on one shared H100.", "r²SCAN single point in our DFT code, 2 runs (261 atoms): 107 to 111 s each on 16 vCPUs (Intel Xeon).", "r²SCAN relaxation of a reaction's end in our DFT code, 4 runs (261 atoms): 214 to 566 s each on 16 vCPUs (Intel Xeon).", "r²SCAN elastic band in our DFT code, 2 runs (261 atoms): 1,260 to 2,031 s each on 32 vCPUs (Intel Xeon).", "HSE06 relaxation in our DFT code (260 atoms): 405 s on 32 vCPUs (AMD EPYC).", "HSE06 single point with a search for lower states in our DFT code (260 atoms): 1,134 s on 32 vCPUs (AMD EPYC).", "HSE06 relaxation of a reaction's end in our DFT code, 2 runs (261 atoms): 18 to 32 s each on one H200.", "HSE06 elastic band in our DFT code (261 atoms): 160 s on one H200.", "HSE06 single point with a search for lower states in our DFT code, 3 runs (261 atoms): 57 to 66 s each on one H200.", "HISS single point with a search for lower states in our DFT code, 3 runs (261 atoms): 79 to 86 s each on one H200.", "HISS single point with a search for lower states in our DFT code (260 atoms): 1,857 s on 32 vCPUs (Intel Xeon).", "r²SCAN displacements of hydrogen in our DFT code, 3 runs (261 atoms): 465 to 653 s each on 16 vCPUs (AMD EPYC)."]}